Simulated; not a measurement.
{"formula": "YPoI", "space_group": "Pmmn", "property": "Bader charges", "method": {"name": "r²SCAN+rVV10, with Bader's analysis of the density", "program": "our DFT code", "known_error": "In our tests on over 100 crystals, our DFT code's and VASP's mean charges of an element differed by 0.01 e in the median, and by about 0.3 e at most, in perchlorates, where our DFT code's match a calculation with all the electrons."}, "notes": ["A Bader charge is not an oxidation state: in a salt it's usually smaller, and in an alloy it also counts how the atoms share the space.", "Our own script averages the atoms' charges, and gives any maximum of the density on a bond between two like atoms of a non-metal or metalloid to those atoms.", "The values leave out spin–orbit coupling.", "The remaining notes are on the crystal's structure and ground state.", "Nearly all the compounds of Po from which the hull is built are copies of like elements' compounds, so a missing competing phase is likelier than usual.", "The ground state's two gaps alone don't show whether spin–orbit coupling has inverted the bands.", "Without spin–orbit coupling, the gap in r²SCAN+rVV10 of a compound of Pb, Bi or Po can be far wider than the real one, as it is in PbTe and Bi₂Te₃.", "With spin–orbit coupling a gap in r²SCAN+rVV10 is usually too narrow, unless the bands are inverted, so it needn't be nearer the real one than the gap without."], "values": {"mean_charges_e": {"Y": 1.86, "Po": -1.18, "I": -0.68}, "mean_basin_volumes_Å3": {"Y": 16.7, "Po": 49.5, "I": 51.0}}, "structure": {"origin_choice": 2, "cell": {"a": 4.35, "b": 6.254, "c": 8.656}, "sites": [["Y", "2a", 0.25, 0.25, 0.1328], ["Po", "2b", 0.25, 0.75, 0.1316], ["I", "2b", 0.25, 0.75, 0.6219]], "relaxed_in": "r²SCAN+rVV10", "starting_structure": "a guess, made by putting other elements into another crystal's structure, with its cell estimated from like compounds, by learned potentials and a fit to DFT's volumes"}, "ground_state": {"method": "r²SCAN+rVV10", "program": "our DFT code", "energy_above_hull_meV_per_atom": 10, "magnetic_order": "none"}, "run_times": {"this_property": ["Our DFT code, r²SCAN+rVV10 single point with Bader charges (6 atoms, 144 k-points): 30 s on 4 vCPUs (Intel Xeon)."]}}